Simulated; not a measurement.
{"formula": "NbRuRhPd", "space_group": "Pmmm", "property": "relaxed structure and formation energy", "method": {"name": "r²SCAN", "program": "dft", "known_error": "On alloys and other crystals with few anions or none in our tests, it missed measured formation enthalpies by 0.05 eV per atom and volumes by 1.5% on average. Its competing phases and elements may have used any of our builds. Put on one zero, their energies agreed within 0.13 meV per atom in nine of ten, but about one magnetic run in fifty ended in another state."}, "notes": ["A learned potential took the relaxation's first steps, and DFT finished it. No distortion of lower symmetry was looked for, except any that an order of spins or orbitals brings, so the crystal may be unstable against one.", "The hull is built from a list of measured and predicted phases of these elements, in the same method. Most of those were relaxed by a learned potential and then loosely by DFT, which in a few left the potential's cell as it was.", "In our tests the cohesive energies of 22 transition metals missed by 0.4 eV per atom on average, and a compound carries its elements' errors in proportion.", "The states at the Fermi level are averaged over about 0.1 eV.", "Our list of phases has no other structure of this formula, so none was compared."], "values": {"formation_energy_eV_per_atom": -0.353, "energy_above_hull_meV_per_atom": 53, "cohesive_energy_eV_per_atom": 5.92, "band_gap_eV": 0.0, "states_at_fermi_level_per_eV_per_atom": 0.67, "unenhanced_sommerfeld_coefficient_mJ_per_K2_per_mol_of_atoms": 1.57, "density_g_per_cm3": 11.41, "volume_Å3_per_atom": 14.67, "magnetic_order": "none", "dimensions_of_bonding": 3, "is_polar": false, "nearest_neighbours_Å": {"Nb–Ru": 2.71, "Rh–Pd": 2.71}, "neighbours": {"Nb": "4 Ru at 2.71 Å, 4 Rh at 2.75 Å and 4 Pd at 2.79 Å [cuboctahedron]", "Ru": "4 Nb at 2.71 Å, 4 Pd at 2.75 Å and 4 Rh at 2.79 Å [cuboctahedron]", "Rh": "4 Pd at 2.71 Å, 4 Nb at 2.75 Å and 4 Ru at 2.79 Å [cuboctahedron]", "Pd": "4 Rh at 2.71 Å, 4 Ru at 2.75 Å and 4 Nb at 2.79 Å [cuboctahedron]"}, "shortest_distances_of_other_pairs_Å": {"Nb–Nb": 3.78, "Ru–Ru": 3.78, "Rh–Rh": 3.78, "Pd–Pd": 3.78}, "lowest_mixture_of_other_formulas": [{"formula": "NbRh3", "space_group": "P6_3/mmc", "share_of_atoms": 0.333, "formation_energy_eV_per_atom": -0.582, "structure_is_from": "the Materials Project"}, {"formula": "NbPd3", "space_group": "Pmmn", "share_of_atoms": 0.333, "formation_energy_eV_per_atom": -0.442, "structure_is_from": "the Materials Project"}, {"formula": "Nb3Ru5", "space_group": "Pbam", "share_of_atoms": 0.222, "formation_energy_eV_per_atom": -0.292, "structure_is_from": "our own calculations"}, {"formula": "Ru", "share_of_atoms": 0.111}], "energy_above_that_mixture_meV_per_atom": 53}, "structure": {"cell": {"a": 3.776, "b": 3.893, "c": 3.992}, "sites": [["Nb", "1a", 0, 0, 0], ["Ru", "1f", 0.5, 0.5, 0], ["Rh", "1d", 0.5, 0, 0.5], ["Pd", "1g", 0, 0.5, 0.5]], "relaxed_in": "r²SCAN", "before_relaxation": {"source": "a calculated one from the Alexandria database", "space_group": "Pmmm", "cell": {"a": 3.823, "b": 3.926, "c": 4.021}, "sites": [["Nb", "1a", 0, 0, 0], ["Ru", "1f", 0.5, 0.5, 0], ["Rh", "1d", 0.5, 0, 0.5], ["Pd", "1g", 0, 0.5, 0.5]]}}, "notes_on_the_results": {"notes": ["The formation energy is relative to bcc Nb, hcp Ru, fcc Rh and fcc Pd (ferromagnetic in r²SCAN, unlike the real metal; the moments lower that metal by about 10 meV per Pd atom).", "No lower state came from starting with parallel or opposed spins."]}, "run_times": {"relaxation_and_ground_state": ["The learned potential PET-MAD, first guess at the structure, which DFT may not use (4 atoms): 11 s on 4 vCPUs (Intel Xeon).", "r²SCAN single point, 13 runs: from 6 s (4 atoms, 560 k-points, light settings) to 20 s (8 atoms, 294 k-points, spin-polarised, light settings) on 4 vCPUs (AMD EPYC), summing to 2.3 min.", "r²SCAN relaxation (4 atoms, 640 k-points, 7 steps): 17 s on 4 vCPUs (AMD EPYC).", "r²SCAN relaxation (4 atoms, 3,456 k-points, 4 steps): 17 s on 16 vCPUs (AMD EPYC).", "r²SCAN single point with band energies (4 atoms, 700 k-points, bands at 576 k-points): 14 s on 4 vCPUs (AMD EPYC).", "Together these used 17 vCPU-minutes."]}}